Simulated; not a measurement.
{"material": "amorphous Al₅₂Ti₂₆Zr₁₃Bi₉ oxide", "family": "optical oxide films and glasses", "design": {"base": "Al", "second": "Ti", "second_percent": 26, "third": "Zr", "third_percent": 13, "fourth": "Bi", "fourth_percent": 9}, "nominal_atomic_percent": {"Al": 19.29, "Bi": 3.34, "O": 62.89, "Ti": 9.65, "Zr": 4.82}, "method": "One cell of this glass, which learned potentials quenched from the melt and DFT then relaxed. One cell's values scatter about the glass's. Springs kept the hot anions from pairing. So fast a quench leaves more disorder than a real glass has, and the composition may really crystallise or unmix. VASP then calculated the cells in r²SCAN+rVV10 at one k-point, without spin. A learned potential proposes how the ions follow a strain or a field, and directions in which it slides are pinned. That can leave one cell's modulus a fifth too high. The moduli are Voigt's averages, an upper bound. Neighbours are counted within 1.32 times the cation's usual distance to its three nearest anions, and their means are over the cations. The mean bond length averages each kind of bond's median. The formation energy is from the elements' crystals and molecules, with no correction. The electrons' responses are plain r²SCAN's. The spectrum is of independent electrons on a finer mesh, with the empty bands raised by HSE06's shift. Tauc's line is fitted where α is 30,000 to 200,000 per cm, and no gap is given where it ends well below the cells' lowest transitions. The index is at 633 nm, from ε∞ in a finite field, with that spectrum's dispersion.", "check_against_measurements": {"summary": "Against measurements on dense films and bulk glasses of oxides and oxynitrides, this method's mean error, and its root-mean-square error in a change, were: density 1% low and 5% (45 cases); Young's modulus 18% low and 21% (29 cases); index 1% high and 3% (34 cases); dielectric constant κ 3% low and 37% (76 cases); Tauc gap 13% low and 23% (31 cases, and 1 with no value). Over amorphous materials of all sorts, they were 1% high and 2% for 50 bond lengths, and 1% high and 13% for 53 coordination numbers. No formation energy or thermal conductivity was compared.", "properties": {"density": {"bar": "met", "least_change_taken_as_resolved": "12%"}, "Young's modulus": {"bar": "missed, with an error in a change of 21% (23% among films), against a bar of 11% and 64% for predicting no change", "least_change_taken_as_resolved": "26%"}, "refractive index": {"bar": "missed, with an error in a change of 4.1% among films, against a bar of 3.5% and 19% for predicting no change", "least_change_taken_as_resolved": "7%"}, "dielectric constant κ": {"bar": "missed, with an error in a change of 37% (45% among films), against a bar of 15% and 90% for predicting no change", "least_change_taken_as_resolved": "57%"}, "Tauc gap": {"bar": "missed, with an error in a change of 23%, against a bar of 9% and 39% for predicting no change", "least_change_taken_as_resolved": "26%"}, "mean bond length": {"bar": "missed, with an error in a change of 2.7% among films, against a bar of 2% and 22% for predicting no change", "least_change_taken_as_resolved": "4%"}, "mean coordination number": {"bar": "missed, with an error in a change of 13% (15% among films), against a bar of 10% and 69% for predicting no change", "least_change_taken_as_resolved": "17%"}}}, "atoms_in_the_cell": {"Al": 20, "Bi": 4, "O": 64, "Ti": 10, "Zr": 4}, "density_g_per_cm3": 4.536, "youngs_modulus_gpa": 119.311, "mean_coordination": 5.447, "mean_bond_length_angstrom": 1.983, "formation_energy_ev_per_atom": -3.098, "bulk_modulus_gpa": 102.929, "shear_modulus_gpa": 45.65, "failures": [], "structure_from_the_learned_potential": {"cubic_cell_side_angstrom": 10.597, "positions_angstrom": {"Al": [[1.263, 4.463, 10.034], [7.511, 1.55, 4.765], [8.139, 4.677, 5.608], [6.47, 2.178, 0.047], [4.88, 1.952, 4.747], [1.746, 7.057, 9.49], [5.231, 5.736, 6.422], [2.319, 3.098, 5.008], [10.177, 0.831, 6.417], [9.146, 2.377, 9.078], [6.093, 1.219, 7.735], [0.071, 3.984, 7.546], [5.855, 0.305, 2.832], [8.124, 6.084, 7.784], [2.525, 5.076, 7.154], [4.165, 4.388, 9.561], [2.176, 6.114, 1.351], [7.215, 4.97, 0.002], [1.982, 6.188, 4.227], [7.645, 9.97, 0.61]], "Bi": [[0.307, 8.087, 6.438], [3.125, 1.491, 10.389], [9.235, 7.201, 10.512], [5.146, 7.49, 9.378]], "O": [[2.773, 7.602, 8.113], [10.01, 4.826, 2.638], [9.744, 1.168, 10.204], [8.133, 5.633, 4.123], [7.264, 2.003, 8.984], [0.479, 8.359, 9.1], [4.893, 2.927, 10.498], [5.691, 5.333, 9.831], [9.107, 0.708, 5.053], [4.393, 1.362, 8.293], [2.293, 7.866, 0.628], [4.069, 3.524, 4.491], [1.216, 5.466, 8.263], [3.34, 5.964, 2.835], [5.129, 7.436, 6.836], [2.597, 3.34, 9.438], [1.229, 0.296, 6.084], [6.719, 10.172, 7.64], [1.633, 4.413, 3.981], [6.182, 1.761, 6.034], [0.647, 9.982, 0.488], [8.373, 5.315, 9.343], [4.339, 9.662, 10.432], [6.42, 0.658, 0.968], [9.339, 4.927, 6.863], [0.624, 6.109, 0.044], [7.946, 8.152, 3.414], [9.709, 10.112, 7.537], [4.2, 4.817, 7.682], [3.309, 1.67, 5.744], [5.421, 5.929, 4.659], [7.997, 5.943, 1.33], [9.796, 2.271, 7.376], [8.895, 7.578, 7.053], [9.632, 2.418, 2.382], [7.18, 8.297, 0.711], [6.895, 5.239, 6.756], [1.712, 4.325, 1.282], [7.131, 10.504, 4.037], [2.434, 8.597, 4.979], [2.961, 6.115, 5.78], [8.609, 9.622, 9.727], [9.909, 8.061, 1.813], [3.01, 5.712, 10.185], [8.192, 3.207, 4.697], [7.597, 3.37, 0.67], [0.371, 6.387, 5.095], [1.21, 6.979, 2.775], [1.599, 3.654, 6.561], [4.268, 0.638, 3.684], [6.271, 2.093, 3.442], [4.854, 7.173, 1.055], [5.449, 9.15, 2.506], [1.305, 1.901, 1.314], [1.516, 1.998, 3.885], [2.697, 9.595, 2.449], [6.104, 4.904, 2.323], [10.425, 3.613, 9.33], [1.656, 0.503, 8.757], [9.972, 8.681, 4.643], [3.766, 9.839, 6.867], [7.199, 7.52, 8.655], [0.389, 10.334, 3.005], [8.735, 10.469, 1.888]], "Ti": [[4.007, 8.802, 1.305], [4.698, 4.916, 3.43], [0.112, 10.137, 9.314], [1.038, 8.811, 1.895], [0.785, 3.423, 2.604], [10.365, 0.966, 1.44], [3.458, 8.052, 6.492], [8.049, 9.101, 8.018], [2.908, 0.687, 7.288], [8.858, 9.836, 3.676]], "Zr": [[2.277, 0.068, 4.183], [9.71, 6.82, 3.509], [6.519, 7.272, 2.311], [8.157, 3.983, 2.697]]}}, "structure_relaxed_by_dft": {"cubic_cell_side_angstrom": 10.588, "positions_angstrom": {"Al": [[1.257, 4.476, 10.016], [7.525, 1.549, 4.762], [8.104, 4.693, 5.587], [6.454, 2.136, 0.054], [4.898, 1.987, 4.756], [1.743, 7.077, 9.468], [5.128, 5.72, 6.342], [2.35, 3.181, 5.0], [10.164, 0.82, 6.424], [9.13, 2.389, 9.071], [6.097, 1.185, 7.727], [0.037, 4.001, 7.521], [5.853, 0.314, 2.841], [8.036, 6.069, 7.774], [2.55, 4.988, 7.201], [4.166, 4.362, 9.561], [2.166, 6.147, 1.351], [7.189, 4.941, 0.024], [2.048, 6.367, 4.273], [7.658, 9.931, 0.642]], "Bi": [[0.29, 8.028, 6.456], [3.078, 1.448, 10.33], [9.207, 7.16, 10.503], [5.115, 7.455, 9.434]], "O": [[2.744, 7.734, 8.097], [10.02, 4.826, 2.636], [9.75, 1.185, 10.187], [8.105, 5.633, 4.092], [7.247, 1.972, 8.978], [0.437, 8.345, 9.116], [4.874, 2.872, 10.451], [5.663, 5.318, 9.877], [9.12, 0.725, 5.044], [4.376, 1.198, 8.254], [2.288, 7.889, 0.631], [4.142, 3.596, 4.573], [1.222, 5.508, 8.235], [3.353, 6.082, 2.809], [5.11, 7.396, 6.9], [2.582, 3.358, 9.407], [1.214, 0.27, 6.025], [6.696, 10.128, 7.632], [1.718, 4.489, 3.944], [6.191, 1.746, 6.037], [0.701, 10.02, 0.486], [8.31, 5.268, 9.322], [4.314, 9.687, 10.538], [6.43, 0.629, 0.998], [9.282, 4.935, 6.861], [0.635, 6.113, 0.039], [7.977, 8.15, 3.424], [9.699, 10.097, 7.535], [4.223, 4.749, 7.718], [3.299, 1.75, 5.762], [5.428, 6.094, 4.562], [7.969, 5.905, 1.354], [9.782, 2.271, 7.371], [8.825, 7.56, 7.036], [9.651, 2.428, 2.391], [7.178, 8.274, 0.772], [6.821, 5.246, 6.687], [1.747, 4.356, 1.266], [7.153, 10.498, 4.02], [2.372, 8.167, 4.929], [3.112, 5.971, 5.826], [8.607, 9.601, 9.736], [9.902, 8.086, 1.801], [3.024, 5.751, 10.144], [8.193, 3.211, 4.697], [7.57, 3.337, 0.685], [0.368, 6.329, 5.105], [1.179, 6.974, 2.752], [1.556, 3.657, 6.543], [4.254, 0.694, 3.671], [6.285, 2.096, 3.452], [4.879, 7.17, 1.084], [5.442, 9.129, 2.6], [1.334, 1.928, 1.313], [1.581, 2.048, 3.868], [2.69, 9.504, 2.574], [6.065, 4.854, 2.342], [10.41, 3.638, 9.309], [1.651, 0.452, 8.675], [10.021, 8.677, 4.62], [3.7, 9.868, 6.401], [7.178, 7.507, 8.697], [0.414, 10.375, 3.002], [8.768, 10.465, 1.884]], "Ti": [[4.013, 8.776, 1.396], [4.66, 4.979, 3.425], [0.09, 10.129, 9.317], [1.033, 8.825, 1.9], [0.828, 3.48, 2.598], [10.372, 0.999, 1.439], [3.475, 8.021, 6.466], [8.033, 9.07, 8.023], [2.908, 0.638, 7.198], [8.883, 9.832, 3.673]], "Zr": [[2.266, 0.143, 4.178], [9.725, 6.805, 3.511], [6.512, 7.244, 2.411], [8.152, 3.959, 2.699]]}}, "run_times": ["melt and quench on the learned potential PET-MAD-S 1.6, 6 runs (97 to 102 atoms): 3,763 to 6,935 s each on 4 vCPUs (AMD EPYC, Intel Xeon).", "r²SCAN+rVV10 relaxation in VASP, 6 runs (97 to 102 atoms): 275 to 1,295 s each on 16 vCPUs (AMD EPYC, Intel Xeon).", "r²SCAN response to a field in VASP, 4 runs (100 to 102 atoms): 735 to 1,554 s each on 16 vCPUs (AMD EPYC, Intel Xeon).", "r²SCAN+rVV10 force constants in VASP, 4 runs (100 to 102 atoms): 442 to 981 s each on 16 vCPUs (AMD EPYC, Intel Xeon).", "r²SCAN+rVV10 elastic constants in VASP, 6 runs (97 to 102 atoms): 820 to 1,213 s each on 16 vCPUs (AMD EPYC, Intel Xeon).", "HSE06 levels in VASP, 4 runs (100 to 102 atoms): 137 to 221 s each on 16 vCPUs (AMD EPYC, Intel Xeon).", "r²SCAN optical spectrum in VASP, 4 runs (100 to 102 atoms): 489 to 627 s each on 16 vCPUs (AMD EPYC, Intel Xeon).", "r²SCAN response to a field in VASP (again, by damped steps, as the Born charges had missed their sum rule) (102 atoms): 1,327 s on 16 vCPUs (Intel Xeon)."]}